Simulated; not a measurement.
{"formula": "VP2O7", "space_group": "Fdd2", "property": "infrared spectrum", "method": {"name": "r²SCAN+U (U = 1 eV on V), from the harmonic vibrations at Γ and the Born charges, with those charges from Berry phases, and with the electronic permittivity in HSE06", "program": "dft", "known_error": "In our tests of r²SCAN on 200 measured infrared and Raman lines of 41 crystals, half of the frequencies were within 1.6% and nine in ten within 7%, soft ones worst, but no intensity was compared with a measurement; none of those tests was on a magnet."}, "notes": ["In our tests HSE06's electronic permittivity was 5% below the measured one in MnO, and 7 to 25% below PBEsol+U's in four oxides.", "By symmetry, the optical modes are 14A2, seen in Raman spectra alone; and 13A1 + 15B1 + 15B2, seen in both Raman and infrared spectra.", "Only a few kinds of bond are examined in naming a mode's motion, so it may also stretch others.", "The lines are at their harmonic, transverse frequencies. Stability away from Γ wasn't calculated. Intensities are areas, averaged over directions and for a mole of the formula as it's written. A relative one has the largest as 100, and is null where symmetry forbids the line. Brackets give the direction of the field that is absorbed. Only the main shares of the kinetic energy are given.", "The remaining notes are on the crystal's structure and ground state.", "r²SCAN+U can choose the wrong magnetic order, or give one to a crystal that really has none.", "A U can give moments to a compound with one d electron that really has none, as it does the metal SrVO₃, and VO₂, whose ions really pair."], "caution": "The crystal's structure or ground state is in some doubt; see the notes after the results.", "values": {"infrared_active_lines": 43, "strongest_line_cm-1": 1265, "its_intensity_km_per_mol": 1415, "total_intensity_km_per_mol": 8521, "highest_polar_longitudinal_frequency_cm-1": 1368, "lines": [{"frequency_cm-1": 62, "symmetry": "A2", "relative_intensity": null, "raman_active": true, "kinetic_energy": "O 83%, P 17%"}, {"frequency_cm-1": 94, "symmetry": "A2", "relative_intensity": null, "raman_active": true, "kinetic_energy": "O 67%, P 27%"}, {"frequency_cm-1": 105, "symmetry": "B2 (∥ b)", "relative_intensity": 0, "raman_active": true, "kinetic_energy": "O 59%, V 24%, P 17%"}, {"frequency_cm-1": 113, "symmetry": "B1 (∥ a)", "relative_intensity": 0, "raman_active": true, "kinetic_energy": "O 58%, P 23%, V 19%"}, {"frequency_cm-1": 156, "symmetry": "A2", "relative_intensity": null, "raman_active": true, "kinetic_energy": "V 57%, O 39%"}, {"frequency_cm-1": 157, "symmetry": "A1 (∥ c)", "relative_intensity": 0, "raman_active": true, "kinetic_energy": "O 70%, V 22%"}, {"frequency_cm-1": 160, "symmetry": "B1 (∥ a)", "relative_intensity": 0, "raman_active": true, "kinetic_energy": "O 91%"}, {"frequency_cm-1": 174, "symmetry": "B2 (∥ b)", "relative_intensity": 0, "raman_active": true, "kinetic_energy": "O 83%, P 15%"}, {"frequency_cm-1": 195, "symmetry": "B1 (∥ a)", "relative_intensity": 0, "raman_active": true, "kinetic_energy": "O 85%"}, {"frequency_cm-1": 214, "symmetry": "B2 (∥ b)", "relative_intensity": 0, "raman_active": true, "kinetic_energy": "O 87%"}, {"frequency_cm-1": 214, "symmetry": "A2", "relative_intensity": null, "raman_active": true, "kinetic_energy": "O 97%"}, {"frequency_cm-1": 224, "symmetry": "A1 (∥ c)", "relative_intensity": 0, "raman_active": true, "kinetic_energy": "O 82%"}, {"frequency_cm-1": 237, "symmetry": "B2 (∥ b)", "relative_intensity": 0, "raman_active": true, "kinetic_energy": "O 93%"}, {"frequency_cm-1": 238, "symmetry": "A1 (∥ c)", "relative_intensity": 0, "raman_active": true, "kinetic_energy": "O 77%, V 16%"}, {"frequency_cm-1": 251, "symmetry": "B1 (∥ a)", "relative_intensity": 0, "raman_active": true, "kinetic_energy": "O 84%"}, {"frequency_cm-1": 284, "symmetry": "B2 (∥ b)", "relative_intensity": 0, "raman_active": true, "kinetic_energy": "O 88%"}, {"frequency_cm-1": 290, "symmetry": "A1 (∥ c)", "relative_intensity": 0, "raman_active": true, "kinetic_energy": "O 92%"}, {"frequency_cm-1": 301, "symmetry": "B1 (∥ a)", "relative_intensity": 0, "raman_active": true, "kinetic_energy": "O 89%"}, {"frequency_cm-1": 321, "symmetry": "A2", "relative_intensity": null, "raman_active": true, "kinetic_energy": "O 83%"}, {"frequency_cm-1": 324, "symmetry": "A1 (∥ c)", "relative_intensity": 0, "raman_active": true, "kinetic_energy": "O 83%"}, {"frequency_cm-1": 334, "symmetry": "B1 (∥ a)", "relative_intensity": 0, "raman_active": true, "kinetic_energy": "O 66%, V 27%"}, {"frequency_cm-1": 351, "symmetry": "B2 (∥ b)", "relative_intensity": 0, "raman_active": true, "kinetic_energy": "O 56%, V 38%"}, {"frequency_cm-1": 356, "symmetry": "B1 (∥ a)", "relative_intensity": 8, "raman_active": true, "kinetic_energy": "O 50%, V 46%"}, {"frequency_cm-1": 359, "symmetry": "B2 (∥ b)", "relative_intensity": 38, "raman_active": true, "kinetic_energy": "V 55%, O 41%"}, {"frequency_cm-1": 363, "symmetry": "A2", "relative_intensity": null, "raman_active": true, "kinetic_energy": "O 89%"}, {"frequency_cm-1": 370, "symmetry": "B2 (∥ b)", "relative_intensity": 3, "raman_active": true, "kinetic_energy": "O 76%, V 18%"}, {"frequency_cm-1": 371, "symmetry": "B1 (∥ a)", "relative_intensity": 37, "raman_active": true, "kinetic_energy": "O 61%, V 31%"}, {"frequency_cm-1": 418, "symmetry": "B2 (∥ b)", "relative_intensity": 1, "raman_active": true, "kinetic_energy": "O 90%"}, {"frequency_cm-1": 423, "symmetry": "B1 (∥ a)", "relative_intensity": 0, "raman_active": true, "kinetic_energy": "O 89%"}, {"frequency_cm-1": 439, "symmetry": "A2", "relative_intensity": null, "raman_active": true, "kinetic_energy": "P 61%, O 39%"}, {"frequency_cm-1": 446, "symmetry": "A1 (∥ c)", "relative_intensity": 15, "raman_active": true, "kinetic_energy": "P 55%, O 44%"}, {"frequency_cm-1": 497, "symmetry": "A1 (∥ c)", "relative_intensity": 25, "raman_active": true, "kinetic_energy": "O 72%, P 28%"}, {"frequency_cm-1": 507, "symmetry": "A2", "relative_intensity": null, "raman_active": true, "kinetic_energy": "O 74%, P 25%"}, {"frequency_cm-1": 519, "symmetry": "A1 (∥ c)", "relative_intensity": 6, "raman_active": true, "kinetic_energy": "O 78%, P 22%"}, {"frequency_cm-1": 531, "symmetry": "A2", "relative_intensity": null, "raman_active": true, "kinetic_energy": "O 76%, P 23%"}, {"frequency_cm-1": 573, "symmetry": "B2 (∥ b)", "relative_intensity": 2, "raman_active": true, "kinetic_energy": "O 64%, P 24%"}, {"frequency_cm-1": 575, "symmetry": "B1 (∥ a)", "relative_intensity": 2, "raman_active": true, "kinetic_energy": "O 64%, P 24%"}, {"frequency_cm-1": 623, "symmetry": "B2 (∥ b)", "relative_intensity": 2, "raman_active": true, "kinetic_energy": "O 55%, P 36%"}, {"frequency_cm-1": 624, "symmetry": "B1 (∥ a)", "relative_intensity": 3, "raman_active": true, "kinetic_energy": "O 55%, P 37%"}, {"frequency_cm-1": 678, "symmetry": "A1 (∥ c)", "relative_intensity": 0, "raman_active": true, "kinetic_energy": "O 53%, P 47%"}, {"frequency_cm-1": 684, "symmetry": "A2", "relative_intensity": null, "raman_active": true, "kinetic_energy": "O 55%, P 45%"}, {"frequency_cm-1": 821, "symmetry": "B2 (∥ b)", "relative_intensity": 7, "raman_active": true, "kinetic_energy": "P 63%, O 36%", "motion": "stretches P–O"}, {"frequency_cm-1": 823, "symmetry": "B1 (∥ a)", "relative_intensity": 4, "raman_active": true, "kinetic_energy": "P 63%, O 36%", "motion": "stretches P–O"}, {"frequency_cm-1": 927, "symmetry": "A1 (∥ c)", "relative_intensity": 75, "raman_active": true, "kinetic_energy": "O 86%", "motion": "stretches P–O"}, {"frequency_cm-1": 928, "symmetry": "A2", "relative_intensity": null, "raman_active": true, "kinetic_energy": "O 86%", "motion": "stretches P–O"}, {"frequency_cm-1": 996, "symmetry": "A2", "relative_intensity": null, "raman_active": true, "kinetic_energy": "O 77%, V 23%"}, {"frequency_cm-1": 997, "symmetry": "A1 (∥ c)", "relative_intensity": 40, "raman_active": true, "kinetic_energy": "O 77%, V 23%"}, {"frequency_cm-1": 1055, "symmetry": "B1 (∥ a)", "relative_intensity": 53, "raman_active": true, "kinetic_energy": "O 76%, P 23%", "motion": "stretches P–O"}, {"frequency_cm-1": 1056, "symmetry": "B2 (∥ b)", "relative_intensity": 41, "raman_active": true, "kinetic_energy": "O 77%, P 22%", "motion": "stretches P–O"}, {"frequency_cm-1": 1108, "symmetry": "B1 (∥ a)", "relative_intensity": 41, "raman_active": true, "kinetic_energy": "O 90%", "motion": "stretches P–O"}, {"frequency_cm-1": 1109, "symmetry": "B2 (∥ b)", "relative_intensity": 16, "raman_active": true, "kinetic_energy": "O 89%", "motion": "stretches P–O"}, {"frequency_cm-1": 1206, "symmetry": "A1 (∥ c)", "relative_intensity": 3, "raman_active": true, "kinetic_energy": "O 69%, P 31%", "motion": "stretches P–O"}, {"frequency_cm-1": 1207, "symmetry": "A2", "relative_intensity": null, "raman_active": true, "kinetic_energy": "O 73%, P 27%", "motion": "stretches P–O"}, {"frequency_cm-1": 1258, "symmetry": "A1 (∥ c)", "relative_intensity": 17, "raman_active": true, "kinetic_energy": "O 66%, P 34%", "motion": "stretches P–O"}, {"frequency_cm-1": 1265, "symmetry": "B2 (∥ b)", "relative_intensity": 100, "raman_active": true, "kinetic_energy": "O 57%, P 43%", "motion": "stretches P–O"}, {"frequency_cm-1": 1267, "symmetry": "B1 (∥ a)", "relative_intensity": 60, "raman_active": true, "kinetic_energy": "O 57%, P 43%", "motion": "stretches P–O"}, {"frequency_cm-1": 1355, "symmetry": "A2", "relative_intensity": null, "raman_active": true, "kinetic_energy": "O 62%, P 38%", "motion": "stretches P–O"}]}, "structure": {"cell": {"a": 15.522, "b": 15.589, "c": 4.246}, "sites": [["V", "8a", 0, 0, 0], ["P", "16b", 0.0448, 0.2055, 0.2258], ["O", "8a", 0, 0, 0.6271], ["O", "16b", 0.029, 0.1222, 0.07], ["O", "16b", 0.0292, 0.2816, 0.9807], ["O", "16b", 0.1201, 0.4721, 0.6254]], "relaxed_in": "r²SCAN+U (U = 1 eV on V)", "starting_structure": "a calculated one from the Open Quantum Materials Database"}, "ground_state": {"method": "r²SCAN+U", "program": "dft", "energy_above_hull_meV_per_atom": 28, "magnetic_order": "antiferromagnetic"}, "notes_on_the_results": {"notes": ["The Born charges, as means over directions and each element's atoms, are 3.73 for V, 3.90 for P and −1.65 for O. A line's dipole needn't follow from the mean Born charges, since their principal values run from −3.24 to −0.67 for O.", "The remaining notes are on the crystal's structure and ground state.", "The crystal lies 28 meV per atom above another structure of this formula, one from Alexandria in space group P-1."]}, "run_times": {"this_property": ["r²SCAN+U finite-difference Γ-point phonons with their ground state (20 atoms, 81 k-points, spin-polarised): 9.7 min on 16 vCPUs (AMD EPYC).", "r²SCAN+U single point with Berry-phase polarisation, 31 runs (20 atoms, 7×7×7 k-mesh, spin-polarised): 38 s to 3.7 min each on 16 vCPUs, summing to 36 min.", "HSE06 single point (20 atoms, 24 k-points, spin-polarised): 2.2 min on 16 vCPUs (AMD EPYC).", "HSE06 DFPT permittivity and Born charges with their ground state (20 atoms, 24 k-points, further k-points of its own for the field's response, spin-polarised): 5.0 min on 32 vCPUs (Intel Xeon).", "Together these used 16 vCPU-hours."]}}